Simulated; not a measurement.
{"formula": "YIn2F4", "space_group": "I4/mmm", "property": "orbital make-up of the electronic states", "method": {"name": "r²SCAN, with Löwdin's projections of the states", "program": "our DFT code", "known_error": "In our tests on 61 crystals, our DFT code and VASP agreed within 0.05 eV on a centre and 1 point on a share nine times in ten, but another choice of orbitals often changes a share by 10 to 60% of itself, and typically moves a centre by 0.1 eV, or by 0.3 for an early metal's d and 0.7 for a metal's p."}, "notes": ["Our DFT code projects the states on free atoms' orbitals, made orthogonal by Löwdin's method, and our own script averages over energy, so counts and shares are approximate.", "A shell's centre is the mean energy of the middle 80% of its filled states, over all its element's atoms, and its marks are the means around their 10% and 90% points. Its count includes its share of the bonds, so a formally empty shell has one too.", "What a shell has below the lowest energy that is counted, as in the 2s bands of N, O and F, is left out, so its count can be short.", "Energies are from the Fermi level, and states are counted down to −12 eV, or −17 for In 5s. A shell may have gaps between its marks, so its centre is a mean and needn't be a level. Weight in a distant band can pull a mark far out, and the centre too.", "Densities of states are of both spins, and are converged to about 5%, except beside narrow peaks and in dips. Those at the Fermi level are averaged over about 0.1 eV, so beside a steep edge they take in its tail.", "The rest of the states lies in shells that aren't named, such as most elements' outer s, or in no orbital, as between the atoms. Most metals' empty p shells aren't projected on, so their neighbours' counts and shares take in part of that weight.", "The d shell of Y is wide enough to take in part of the neighbours' states, so its weight in the filled states and at the Fermi level can be too high.", "These states are calculated without spin–orbit coupling, which would split In 5p."], "values": {"filled_shells": {"Y 4d": {"electrons_per_atom": 0.9, "centre_eV": -6.57, "lower_mark_eV": -7.6, "upper_mark_eV": -5.8}, "In 5s": {"electrons_per_atom": 1.3, "centre_eV": -4.83, "lower_mark_eV": -8.0, "upper_mark_eV": -1.6}, "In 5p": {"electrons_per_atom": 1.3, "centre_eV": -3.25, "lower_mark_eV": -6.9, "upper_mark_eV": -0.5}, "F 2p": {"electrons_per_atom": 5.6, "centre_eV": -5.95, "lower_mark_eV": -7.2, "upper_mark_eV": -5.3}}, "states_at_the_fermi_level_per_eV_per_atom": 0.11, "mean_states_per_eV_per_atom_in_ranges_from_the_fermi_level": {"−1.5 to 0 eV": 0.11, "−0.3 to 0 eV": 0.11, "0 to 0.3 eV": 0.11, "0 to 1.5 eV": 0.15}, "shares_at_the_fermi_level_percent": {"In 5p": 76, "In 5s": 19, "F 2p": 2, "the rest": 3}, "states_at_the_fermi_level_per_eV_per_atom_of_its_element": {"Y 4d": 0.002, "In 5s": 0.074, "In 5p": 0.3, "F 2p": 0.005}}, "structure": {"cell": {"a": 4.342, "c": 17.954}, "sites": [["Y", "2a", 0, 0, 0], ["In", "4e", 0, 0, 0.2417], ["F", "4c", 0, 0.5, 0], ["F", "4e", 0, 0, 0.1208]], "relaxed_in": "r²SCAN", "starting_structure": "a calculated one from the Alexandria database"}, "ground_state": {"method": "r²SCAN", "program": "our DFT code", "energy_above_hull_meV_per_atom": 130, "magnetic_order": "none"}, "notes_on_the_results": {"notes": ["Within 1.5 eV of the Fermi level the density of states, per eV and atom and averaged over about 0.1 eV, is highest (0.20) at +0.90 eV. Within 1.5 eV of the Fermi level it is lowest (0.100) at −1.15 eV."]}, "run_times": {"this_property": ["Our DFT code, r²SCAN single point with density of states (7 atoms, 9×9×9 k-mesh, 16×16×16 k-mesh for the density of states): 15 s on 16 vCPUs (AMD EPYC)."]}}